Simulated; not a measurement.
{"formula": "Ag3SiSe4", "space_group": "I-42m", "property": "surface energy and work function", "of": {"face": "(1 1 0)", "termination": "half a plane of Ag, with Se at 0.21 Å beneath it as cut"}, "method": {"name": "r²SCAN+rVV10 on a slab", "program": "dft"}, "notes": ["The cut leaves half of one plane on each side, and a face that ends in a whole plane can have very different values.", "The cut breaks 12.6 Ag–Se (2.60 to 2.63 Å) bonds per nm², for the two new faces together.", "The slab is bare and stoichiometric. A learned potential (PET-OMat) chose its cut and starting positions, from which r²SCAN+rVV10 relaxed it."], "caution": "Some of these results are doubtful; see the notes after them.", "structure": {"cell": {"a": 5.848, "c": 11.513}, "sites": [["Ag", "2a", 0, 0, 0], ["Ag", "4d", 0, 0.5, 0.25], ["Si", "2b", 0, 0, 0.5], ["Se", "8i", 0.2249, 0.2249, 0.3855]], "relaxed_in": "r²SCAN+rVV10", "starting_structure": "a calculated one from the Alexandria database", "slab": {"atoms": 24, "thickness_A": 12.4, "surface_cell": {"a": 7.09, "b": 7.09, "gamma": 108.6}}}, "values": {"surface_energy_J_per_m2": null, "work_function_eV": null}, "ground_state": {"method": "r²SCAN+rVV10", "program": "dft", "energy_above_hull_meV_per_atom": 54, "magnetic_order": "none"}, "notes_on_the_results": {"notes": ["More than 3.5 Å below the face, neighbouring atoms move 0.9 Å against each other as the slab relaxes, so it may no longer be a piece of this crystal. So its figures are unreliable, and none is given as a value."], "on_the_method": {"known_error": "None applies, since it gives no value."}}, "run_times": {"this_property": ["The learned potential PET-OMat, first guess at the structure, which DFT may not use (8 atoms): 9 s on 4 vCPUs (AMD EPYC).", "The learned potential PET-OMat, screening and relaxations of candidate slabs, 3 runs (at most 112 atoms): from 48 s (1 face) to 4.2 min (13 faces) on 16 vCPUs (Intel Xeon), summing to 6.4 min.", "r²SCAN+rVV10 relaxation in a fixed cell, 6 runs (cell with vacuum): from 31 s (24 atoms, 49 k-points, 5 steps) to 11 min (48 atoms, 24 k-points, 9 steps) on 16 vCPUs, summing to 17 min.", "r²SCAN+rVV10 single point, 11 runs: from 20 s (8 atoms, 1,024 k-points) to 97 s (48 atoms, 50 k-points, cell with vacuum) on 16 vCPUs (AMD EPYC), summing to 8.9 min.", "Together these used 8.7 vCPU-hours.", "These runs were for 6 cuts of its faces together."]}}